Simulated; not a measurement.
{"series": "On oxides, a metal atom takes as many OCH₃ as its valence", "what_changes": "the surface", "about": "These values are gathered from the members' own records, and the series may have further members that aren't given here. A pair of members is compared in the methods that have both. The methods disagree on it if two put it in opposite orders, each by more than any stated margin, and it's otherwise too close to tell if one is within that margin. Signs are counted likewise. A percentage is null where the mean size is within the margin. Agreement between methods doesn't show that they're right.", "quantities": [{"quantity": "the energy to take up the last ligand from its acid, in eV", "methods_and_checks": ["A model of a step in thermal atomic layer etching. Materials and reagents are varied systematically, so this pair needn't be a known or workable etch. Each value is the energy of its equation's right side less the left, so a large positive one is a very unfavourable step. What isn't in square brackets is a gas. Each gas is the one written molecule, though some would condense or form dimers, as those of Al and Ga do strongly. Plane-wave PAW DFT, with no zero-point terms. Learned potentials proposed the structures, r²SCAN+rVV10 converged them, and any other method is a single point on those. RPBE has no dispersion term, so can put a state that dispersion binds, as it does a large adsorbed molecule, far too high. This sort missed our check against whether acetylacetone etches oxide powders continuously, a little or not at all, which tests only an order. Over 9 cases, the energy of an atom's whole removal from one flat face in r²SCAN+rVV10 put 7 of 20 like pairs (35%) in the measured order, where the mark was 75% and chance gives 50%. So these energies alone don't tell which oxides an acid etches. No other acid was tested. Split afterwards, 4 of 6 pairs of one valence were right, but only 3 of the other 14. The likely reason is that these energies lack the entropy of the gas that is used up, and so favour a metal that takes more ligands. With two or more ligands on the atom, one search alone can miss a far lower form. "], "members": [{"member": "amorphous SiO₂ with 1.4 free OH per nm²", "note": "[Si with 3 OCH₃, 3 H] + CH₃OH → [Si with 4 OCH₃, 4 H]. With 3 OCH₃, 1 proton lies under the surface, and no way there was calculated. So that state's energy isn't that of binding on top. With 3 OCH₃, 1 of the surface's own O has changed site. That state's energy includes this, on which the methods can differ much. With 3 OCH₃, the Si atom has moved 2.7 Å from its site, and is already partly removed. With 4 OCH₃, 1 of the surface's own O has changed site. That state's energy includes this, on which the methods can differ much. With 4 OCH₃, the Si atom has moved 4.4 Å from its site, and is already partly removed. By a learned potential, the surface with 4 OCH₃ on its Si atom and 4 H on its O atoms is metastable by about 1.2 eV. The reacting Si is in a strained three-membered ring, so it's probably more reactive than most of a silica surface. The whole face can rebuild to a lower form. Its own record lists a doubt.", "r²SCAN+rVV10": -0.39, "HSE06-D3(BJ)": -0.42, "rev-vdW-DF2": -0.38, "RPBE": 0.14, "ωB97M-V": -0.41}, {"member": "bare CaO(100)", "note": "[Ca with 1 OCH₃, 1 H] + CH₃OH → [Ca with 2 OCH₃, 2 H].", "r²SCAN+rVV10": -1.19, "HSE06-D3(BJ)": -1.23, "rev-vdW-DF2": -1.04, "RPBE": -0.55, "ωB97M-V": -1.11}, {"member": "bare Cu₂O(111)", "note": "[surface] + CH₃OH → [Cu with 1 OCH₃, 1 H]. With 1 OCH₃, 1 of the surface's own O has changed site. That state's energy includes this, on which the methods can differ much. In the surface with 1 OCH₃ on its Cu atom and 1 H on its O atoms, the gap has all but closed in r²SCAN+rVV10, and the methods can differ much over that. HSE06-D3(BJ), RPBE and rev-vdW-DF2 are less sure here. Its own record lists a doubt.", "r²SCAN+rVV10": -0.73, "HSE06-D3(BJ)": 0.4, "rev-vdW-DF2": -0.47, "RPBE": -0.06}, {"member": "bare MgO(100)", "note": "[Mg with 1 OCH₃, 1 H] + CH₃OH → [Mg with 2 OCH₃, 2 H]. By a learned potential, the surface with 1 OCH₃ on its Mg atom and 1 H on its O atoms is metastable by about 1.1 eV.", "r²SCAN+rVV10": -1.55, "HSE06-D3(BJ)": -1.61, "rev-vdW-DF2": -1.36, "RPBE": -0.74, "ωB97M-V": -1.43}, {"member": "bare NiO(100)", "note": "[Ni with 1 OCH₃, 1 H] + CH₃OH → [Ni with 2 OCH₃, 2 H]. With 2 OCH₃, a form with a ligand on a neighbouring atom may lie lower. In r²SCAN+rVV10 another spin of the surface lies within 0.3 eV, which the other methods didn't calculate and may prefer. By DFT, the surface with 1 OCH₃ on its Ni atom and 1 H on its O atoms is metastable by about 1.2 eV. HSE06-D3(BJ) is less sure here.", "r²SCAN+rVV10": -1.3, "HSE06-D3(BJ)": -1.27, "rev-vdW-DF2": -1.09, "RPBE": -0.37, "ωB97M-V": -1.11}, {"member": "bare amorphous Al₂O₃", "note": "[Al with 2 OCH₃, 2 H] + CH₃OH → [Al with 3 OCH₃, 3 H]. With 2 OCH₃, 1 of the surface's own O has changed site. That state's energy includes this, on which the methods can differ much. With 3 OCH₃, the Al atom has moved 2.3 Å from its site. Its own record lists a doubt.", "r²SCAN+rVV10": -0.93, "HSE06-D3(BJ)": -0.86, "rev-vdW-DF2": -0.93, "RPBE": -0.72, "ωB97M-V": -0.84}, {"member": "bare amorphous HfO₂", "note": "[Hf with 3 OCH₃, 3 H] + CH₃OH → [Hf with 4 OCH₃, 4 H]. With 3 OCH₃, 1 of the surface's own O has changed site. That state's energy includes this, on which the methods can differ much. With 4 OCH₃, 1 of the surface's own O has changed site. That state's energy includes this, on which the methods can differ much. By a learned potential, the surface with 4 OCH₃ on its Hf atom and 4 H on its O atoms is metastable by about 0.3 eV. Its own record lists a doubt.", "r²SCAN+rVV10": -0.7, "HSE06-D3(BJ)": -0.59, "rev-vdW-DF2": -0.53, "RPBE": 0.24, "ωB97M-V": -0.63}, {"member": "bare anatase TiO₂(101)", "note": "[Ti with 3 OCH₃, 3 H] + CH₃OH → [Ti with 4 OCH₃, 4 H]. With 3 OCH₃, the Ti atom has moved 4.0 Å from its site, and is already partly removed. With 4 OCH₃, 1 proton lies under the surface, and no way there was calculated. So that state's energy isn't that of binding on top. With 4 OCH₃, the Ti atom has moved 4.7 Å from its site, and is already partly removed. By a learned potential, the surface with 3 OCH₃ on its Ti atom and 3 H on its O atoms is metastable by about 0.6 eV.", "r²SCAN+rVV10": -0.65, "HSE06-D3(BJ)": -0.53, "rev-vdW-DF2": -0.45, "RPBE": 0.44, "ωB97M-V": -0.59}, {"member": "bare bixbyite In₂O₃(111)", "note": "[In with 2 OCH₃, 2 H] + CH₃OH → [In with 3 OCH₃, 3 H]. With 2 OCH₃, 2 of the surface's own O have changed site. That state's energy includes this, on which the methods can differ much. With 3 OCH₃, 3 of the surface's own O have changed site. That state's energy includes this, on which the methods can differ much. By a learned potential, the surface with 2 OCH₃ on its In atom and 2 H on its O atoms is metastable by about 0.5 eV.", "r²SCAN+rVV10": -0.96, "HSE06-D3(BJ)": -0.83, "rev-vdW-DF2": -0.55, "RPBE": 0.39, "ωB97M-V": -0.96}, {"member": "bare bixbyite Sc₂O₃(111)", "note": "[Sc with 2 OCH₃, 2 H] + CH₃OH → [Sc with 3 OCH₃, 3 H]. With 2 OCH₃, 2 of the surface's own O have changed site. That state's energy includes this, on which the methods can differ much. With 3 OCH₃, 3 of the surface's own O have changed site. That state's energy includes this, on which the methods can differ much. By a learned potential, the surface with 2 OCH₃ on its Sc atom and 2 H on its O atoms is metastable by about 0.4 eV.", "r²SCAN+rVV10": -1.26, "HSE06-D3(BJ)": -1.19, "rev-vdW-DF2": -1.09, "RPBE": -0.41, "ωB97M-V": -1.3}, {"member": "bare bixbyite Y₂O₃(111)", "note": "[Y with 2 OCH₃, 2 H] + CH₃OH → [Y with 3 OCH₃, 3 H]. With 2 OCH₃, 2 of the surface's own O have changed site. That state's energy includes this, on which the methods can differ much. With 3 OCH₃, 3 of the surface's own O have changed site. That state's energy includes this, on which the methods can differ much.", "r²SCAN+rVV10": -1.99, "HSE06-D3(BJ)": -1.97, "rev-vdW-DF2": -1.7, "RPBE": -0.81, "ωB97M-V": -2.04}, {"member": "bare hexagonal La₂O₃(0001)", "note": "[La with 2 OCH₃, 2 H] + CH₃OH → [La with 3 OCH₃, 3 H]. With 3 OCH₃, 1 of the surface's own O has changed site. That state's energy includes this, on which the methods can differ much.", "r²SCAN+rVV10": -1.53, "HSE06-D3(BJ)": -1.62, "rev-vdW-DF2": -1.38, "RPBE": -0.79, "ωB97M-V": -1.53}, {"member": "bare monoclinic HfO₂(-111)", "note": "[Hf with 3 OCH₃, 3 H] + CH₃OH → [Hf with 4 OCH₃, 4 H]. With 3 OCH₃, 1 of the surface's own O has changed site. That state's energy includes this, on which the methods can differ much. With 3 OCH₃, a ligand is mainly bonded to a neighbouring Hf atom. With 4 OCH₃, 2 of the surface's own O have changed site. That state's energy includes this, on which the methods can differ much. By a learned potential, the surface with 4 OCH₃ on its Hf atom and 4 H on its O atoms is metastable by about 0.8 eV.", "r²SCAN+rVV10": -0.93, "HSE06-D3(BJ)": -0.84, "rev-vdW-DF2": -0.7, "RPBE": 0.33, "ωB97M-V": -0.76}, {"member": "bare monoclinic ZrO₂(-111)", "note": "[Zr with 3 OCH₃, 3 H] + CH₃OH → [Zr with 4 OCH₃, 4 H]. With 3 OCH₃, 2 of the surface's own O have changed site. That state's energy includes this, on which the methods can differ much. With 4 OCH₃, 2 of the surface's own O have changed site. That state's energy includes this, on which the methods can differ much. By a learned potential, the surface with 4 OCH₃ on its Zr atom and 4 H on its O atoms is metastable by about 0.6 eV.", "r²SCAN+rVV10": -0.88, "HSE06-D3(BJ)": -0.85, "rev-vdW-DF2": -0.73, "ωB97M-V": -0.86}, {"member": "bare rutile SnO₂(110)", "note": "[Sn with 3 OCH₃, 3 H] + CH₃OH → [Sn with 4 OCH₃, 4 H]. With 3 OCH₃, the Sn atom has moved 5.7 Å from its site, and is already partly removed. With 4 OCH₃, 1 of the surface's own O has changed site. That state's energy includes this, on which the methods can differ much. With 4 OCH₃, the Sn atom has moved 5.7 Å from its site, and is already partly removed. By a learned potential, the surface with 4 OCH₃ on its Sn atom and 4 H on its O atoms is metastable by about 2.5 eV. Its own record lists a doubt.", "r²SCAN+rVV10": -0.52, "HSE06-D3(BJ)": -0.42, "rev-vdW-DF2": -0.33, "RPBE": 0.55, "ωB97M-V": -0.5}, {"member": "bare rutile TiO₂(110)", "note": "[Ti with 3 OCH₃, 3 H] + CH₃OH → [Ti with 4 OCH₃, 4 H]. With 3 OCH₃, the Ti atom has moved 5.2 Å from its site, and is already partly removed. With 4 OCH₃, 1 of the surface's own O has changed site. That state's energy includes this, on which the methods can differ much. With 4 OCH₃, the Ti atom has moved 5.3 Å from its site, and is already partly removed. By a learned potential, the surface with 3 OCH₃ on its Ti atom and 3 H on its O atoms is metastable by about 0.6 eV. Its own record lists a doubt.", "r²SCAN+rVV10": -0.82, "HSE06-D3(BJ)": -0.75, "rev-vdW-DF2": -0.67, "RPBE": 0.23, "ωB97M-V": -0.81}, {"member": "bare wurtzite ZnO(10-10)", "note": "[Zn with 1 OCH₃, 1 H] + CH₃OH → [Zn with 2 OCH₃, 2 H]. With 1 OCH₃, 1 of the surface's own O has changed site. That state's energy includes this, on which the methods can differ much. With 2 OCH₃, 1 of the surface's own O has changed site. That state's energy includes this, on which the methods can differ much.", "r²SCAN+rVV10": -1.42, "HSE06-D3(BJ)": -1.38, "rev-vdW-DF2": -1.28, "RPBE": -0.7, "ωB97M-V": -1.4}, {"member": "bare α-Al₂O₃(0001)", "note": "[Al with 2 OCH₃, 2 H] + CH₃OH → [Al with 3 OCH₃, 3 H]. With 2 OCH₃, the Al atom has moved 3.0 Å from its site. With 3 OCH₃, the Al atom has moved 5.6 Å from its site.", "r²SCAN+rVV10": -3.39, "HSE06-D3(BJ)": -3.34, "rev-vdW-DF2": -3.13, "RPBE": -2.46, "ωB97M-V": -3.36}, {"member": "bare α-Fe₂O₃(01-12)", "note": "[Fe with 2 OCH₃, 2 H] + CH₃OH → [Fe with 3 OCH₃, 3 H]. With 2 OCH₃, 1 of the surface's own O has changed site. That state's energy includes this, on which the methods can differ much. With 3 OCH₃, the Fe atom has moved 2.8 Å from its site, and is already partly removed. HSE06-D3(BJ) is less sure here. Its own record lists a doubt.", "r²SCAN+rVV10": -0.71, "HSE06-D3(BJ)": -0.81, "rev-vdW-DF2": -0.42}, {"member": "bare β-Ga₂O₃(010)", "note": "[Ga with 2 OCH₃, 2 H] + CH₃OH → [Ga with 3 OCH₃, 3 H]. With 2 OCH₃, 1 of the surface's own O has changed site. That state's energy includes this, on which the methods can differ much. With 3 OCH₃, 1 of the surface's own O has changed site. That state's energy includes this, on which the methods can differ much. The whole face can rebuild to a lower form.", "r²SCAN+rVV10": -1.44, "HSE06-D3(BJ)": -1.29, "rev-vdW-DF2": -1.22, "RPBE": -0.37, "ωB97M-V": -1.38}]}, {"quantity": "the energy for the atom to leave with its ligands, in eV", "methods_and_checks": ["A model of a step in thermal atomic layer etching. Materials and reagents are varied systematically, so this pair needn't be a known or workable etch. Each value is the energy of its equation's right side less the left, so a large positive one is a very unfavourable step. What isn't in square brackets is a gas. Each gas is the one written molecule, though some would condense or form dimers, as those of Al and Ga do strongly. Plane-wave PAW DFT, with no zero-point terms. Learned potentials proposed the structures, r²SCAN+rVV10 converged them, and any other method is a single point on those. RPBE has no dispersion term, so can put a state that dispersion binds, as it does a large adsorbed molecule, far too high. This sort missed our check against whether acetylacetone etches oxide powders continuously, a little or not at all, which tests only an order. Over 9 cases, the energy of an atom's whole removal from one flat face in r²SCAN+rVV10 put 7 of 20 like pairs (35%) in the measured order, where the mark was 75% and chance gives 50%. So these energies alone don't tell which oxides an acid etches. No other acid was tested. Split afterwards, 4 of 6 pairs of one valence were right, but only 3 of the other 14. The likely reason is that these energies lack the entropy of the gas that is used up, and so favour a metal that takes more ligands. With two or more ligands on the atom, one search alone can miss a far lower form. "], "members": [{"member": "amorphous SiO₂ with 1.4 free OH per nm²", "note": "[Si with 4 OCH₃, 4 H] → [vacancy, 4 H] + Si(OCH₃)₄. With 4 OCH₃, 1 of the surface's own O has changed site. That state's energy includes this, on which the methods can differ much. With 4 OCH₃, the Si atom has moved 4.4 Å from its site, and is already partly removed. Around the vacancy, 1 proton lies under the surface, and no way there was calculated. So that state's energy isn't that of binding on top. Around the vacancy, 1 of the surface's own O has changed site. That state's energy includes this, on which the methods can differ much. By a learned potential, the surface with 4 OCH₃ on its Si atom and 4 H on its O atoms is metastable by about 1.2 eV. The reacting Si is in a strained three-membered ring, so it's probably more reactive than most of a silica surface. The whole face can rebuild to a lower form. Its own record lists a doubt.", "r²SCAN+rVV10": 1.39, "HSE06-D3(BJ)": 1.42, "rev-vdW-DF2": 1.28, "RPBE": 0.01, "ωB97M-V": 1.41}, {"member": "bare CaO(100)", "note": "[Ca with 2 OCH₃, 2 H] → [vacancy, 2 H] + Ca(OCH₃)₂.", "r²SCAN+rVV10": 4.27, "HSE06-D3(BJ)": 4.63, "rev-vdW-DF2": 3.86, "RPBE": 2.55, "ωB97M-V": 4.23}, {"member": "bare Cu₂O(111)", "note": "[Cu with 1 OCH₃, 1 H] → [vacancy, 1 H] + Cu(OCH₃). With 1 OCH₃, 1 of the surface's own O has changed site. That state's energy includes this, on which the methods can differ much. In the surface with 1 OCH₃ on its Cu atom and 1 H on its O atoms, the gap has all but closed in r²SCAN+rVV10, and the methods can differ much over that. Around the vacancy, 1 of the surface's own O has changed site. That state's energy includes this, on which the methods can differ much. In the surface without its Cu atom and with 1 H in its place, the gap has all but closed in r²SCAN+rVV10, and the methods can differ much over that. In r²SCAN+rVV10 the vacancy can heal by 0.2 eV. HSE06-D3(BJ), RPBE and rev-vdW-DF2 are less sure here. Its own record lists a doubt.", "r²SCAN+rVV10": 3.69, "HSE06-D3(BJ)": 3.35, "rev-vdW-DF2": 3.01, "RPBE": 2.04}, {"member": "bare MgO(100)", "note": "[Mg with 2 OCH₃, 2 H] → [vacancy, 2 H] + Mg(OCH₃)₂. By a learned potential, the surface with 2 OCH₃ on its Mg atom and 2 H on its O atoms is metastable by about 0.5 eV.", "r²SCAN+rVV10": 3.94, "HSE06-D3(BJ)": 4.28, "rev-vdW-DF2": 3.52, "RPBE": 2.47, "ωB97M-V": 3.79}, {"member": "bare NiO(100)", "note": "[Ni with 2 OCH₃, 2 H] → [vacancy, 2 H] + Ni(OCH₃)₂. With 2 OCH₃, a form with a ligand on a neighbouring atom may lie lower. In r²SCAN+rVV10 another spin of the surface lies within 0.3 eV, which the other methods didn't calculate and may prefer. HSE06-D3(BJ) is less sure here.", "r²SCAN+rVV10": 3.11, "HSE06-D3(BJ)": 3.08, "rev-vdW-DF2": 2.22, "RPBE": 0.83, "ωB97M-V": 3.08}, {"member": "bare amorphous Al₂O₃", "note": "[Al with 3 OCH₃, 3 H] → [vacancy, 3 H] + Al(OCH₃)₃. With 3 OCH₃, the Al atom has moved 2.3 Å from its site. Around the vacancy, 1 of the surface's own O has changed site. That state's energy includes this, on which the methods can differ much. Its own record lists a doubt.", "r²SCAN+rVV10": 4.32, "HSE06-D3(BJ)": 4.27, "rev-vdW-DF2": 4.0, "RPBE": 2.64, "ωB97M-V": 4.31}, {"member": "bare amorphous HfO₂", "note": "[Hf with 4 OCH₃, 4 H] → [vacancy, 4 H] + Hf(OCH₃)₄. With 4 OCH₃, 1 of the surface's own O has changed site. That state's energy includes this, on which the methods can differ much. By a learned potential, the surface with 4 OCH₃ on its Hf atom and 4 H on its O atoms is metastable by about 0.3 eV. Its own record lists a doubt.", "r²SCAN+rVV10": 3.66, "HSE06-D3(BJ)": 3.45, "rev-vdW-DF2": 2.83, "RPBE": -0.42, "ωB97M-V": 3.8}, {"member": "bare anatase TiO₂(101)", "note": "[Ti with 4 OCH₃, 4 H] → [vacancy, 4 H] + Ti(OCH₃)₄. With 4 OCH₃, 1 proton lies under the surface, and no way there was calculated. So that state's energy isn't that of binding on top. With 4 OCH₃, the Ti atom has moved 4.7 Å from its site, and is already partly removed. Around the vacancy, 1 proton lies under the surface, and no way there was calculated. So that state's energy isn't that of binding on top. By a learned potential, the surface with 4 OCH₃ on its Ti atom and 4 H on its O atoms is metastable by about 0.4 eV.", "r²SCAN+rVV10": 2.76, "HSE06-D3(BJ)": 2.77, "rev-vdW-DF2": 2.18, "RPBE": 0.09, "ωB97M-V": 2.81}, {"member": "bare bixbyite In₂O₃(111)", "note": "[In with 3 OCH₃, 3 H] → [vacancy, 3 H] + In(OCH₃)₃. With 3 OCH₃, 3 of the surface's own O have changed site. That state's energy includes this, on which the methods can differ much. By a learned potential, the surface with 3 OCH₃ on its In atom and 3 H on its O atoms is metastable by about 0.2 eV.", "r²SCAN+rVV10": 5.25, "HSE06-D3(BJ)": 4.84, "rev-vdW-DF2": 4.21, "RPBE": 1.9, "ωB97M-V": 5.33}, {"member": "bare bixbyite Sc₂O₃(111)", "note": "[Sc with 3 OCH₃, 3 H] → [vacancy, 3 H] + Sc(OCH₃)₃. With 3 OCH₃, 3 of the surface's own O have changed site. That state's energy includes this, on which the methods can differ much.", "r²SCAN+rVV10": 6.01, "HSE06-D3(BJ)": 6.0, "rev-vdW-DF2": 5.32, "RPBE": 3.13, "ωB97M-V": 6.3}, {"member": "bare bixbyite Y₂O₃(111)", "note": "[Y with 3 OCH₃, 3 H] → [vacancy, 3 H] + Y(OCH₃)₃. With 3 OCH₃, 3 of the surface's own O have changed site. That state's energy includes this, on which the methods can differ much.", "r²SCAN+rVV10": 7.55, "HSE06-D3(BJ)": 7.45, "rev-vdW-DF2": 6.77, "RPBE": 4.33, "ωB97M-V": 7.81}, {"member": "bare hexagonal La₂O₃(0001)", "note": "[La with 3 OCH₃, 3 H] → [vacancy, 3 H] + La(OCH₃)₃. With 3 OCH₃, 1 of the surface's own O has changed site. That state's energy includes this, on which the methods can differ much.", "r²SCAN+rVV10": 4.81, "HSE06-D3(BJ)": 5.03, "rev-vdW-DF2": 4.14, "RPBE": 1.54, "ωB97M-V": 4.9}, {"member": "bare monoclinic HfO₂(-111)", "note": "[Hf with 4 OCH₃, 4 H] → [vacancy, 4 H] + Hf(OCH₃)₄. With 4 OCH₃, 2 of the surface's own O have changed site. That state's energy includes this, on which the methods can differ much. By a learned potential, the surface with 4 OCH₃ on its Hf atom and 4 H on its O atoms is metastable by about 0.8 eV.", "r²SCAN+rVV10": 4.94, "HSE06-D3(BJ)": 4.74, "rev-vdW-DF2": 3.94, "RPBE": 0.33, "ωB97M-V": 5.13}, {"member": "bare monoclinic ZrO₂(-111)", "note": "[Zr with 4 OCH₃, 4 H] → [vacancy, 4 H] + Zr(OCH₃)₄. With 4 OCH₃, 2 of the surface's own O have changed site. That state's energy includes this, on which the methods can differ much. By a learned potential, the surface with 4 OCH₃ on its Zr atom and 4 H on its O atoms is metastable by about 0.6 eV.", "r²SCAN+rVV10": 4.71, "HSE06-D3(BJ)": 4.68, "rev-vdW-DF2": 3.84, "ωB97M-V": 4.92}, {"member": "bare rutile SnO₂(110)", "note": "[Sn with 4 OCH₃, 4 H] → [vacancy, 4 H] + Sn(OCH₃)₄. With 4 OCH₃, 1 of the surface's own O has changed site. That state's energy includes this, on which the methods can differ much. With 4 OCH₃, the Sn atom has moved 5.7 Å from its site, and is already partly removed. By a learned potential, the surface with 4 OCH₃ on its Sn atom and 4 H on its O atoms is metastable by about 2.5 eV. Its own record lists a doubt.", "r²SCAN+rVV10": 4.12, "HSE06-D3(BJ)": 3.97, "rev-vdW-DF2": 3.26, "RPBE": 0.76, "ωB97M-V": 4.23}, {"member": "bare rutile TiO₂(110)", "note": "[Ti with 4 OCH₃, 4 H] → [vacancy, 4 H] + Ti(OCH₃)₄. With 4 OCH₃, 1 of the surface's own O has changed site. That state's energy includes this, on which the methods can differ much. With 4 OCH₃, the Ti atom has moved 5.3 Å from its site, and is already partly removed. By a learned potential, the surface with 4 OCH₃ on its Ti atom and 4 H on its O atoms is metastable by about 0.4 eV. Its own record lists a doubt.", "r²SCAN+rVV10": 3.3, "HSE06-D3(BJ)": 3.33, "rev-vdW-DF2": 2.74, "RPBE": 0.09, "ωB97M-V": 3.34}, {"member": "bare wurtzite ZnO(10-10)", "note": "[Zn with 2 OCH₃, 2 H] → [vacancy, 2 H] + Zn(OCH₃)₂. With 2 OCH₃, 1 of the surface's own O has changed site. That state's energy includes this, on which the methods can differ much.", "r²SCAN+rVV10": 3.78, "HSE06-D3(BJ)": 3.68, "rev-vdW-DF2": 3.2, "RPBE": 1.78, "ωB97M-V": 3.77}, {"member": "bare α-Al₂O₃(0001)", "note": "[Al with 3 OCH₃, 3 H] → [vacancy, 3 H] + Al(OCH₃)₃. With 3 OCH₃, the Al atom has moved 5.6 Å from its site.", "r²SCAN+rVV10": 7.26, "HSE06-D3(BJ)": 7.33, "rev-vdW-DF2": 6.69, "RPBE": 5.13, "ωB97M-V": 7.21}, {"member": "bare α-Fe₂O₃(01-12)", "note": "[Fe with 3 OCH₃, 3 H] → [vacancy, 3 H] + Fe(OCH₃)₃. With 3 OCH₃, the Fe atom has moved 2.8 Å from its site, and is already partly removed. HSE06-D3(BJ) is less sure here. Its own record lists a doubt.", "r²SCAN+rVV10": 3.93, "HSE06-D3(BJ)": 3.73, "rev-vdW-DF2": 3.14, "RPBE": 1.36}, {"member": "bare β-Ga₂O₃(010)", "note": "[Ga with 3 OCH₃, 3 H] → [vacancy, 3 H] + Ga(OCH₃)₃. With 3 OCH₃, 1 of the surface's own O has changed site. That state's energy includes this, on which the methods can differ much. Around the vacancy, 1 of the surface's own O has changed site. That state's energy includes this, on which the methods can differ much. The whole face can rebuild to a lower form.", "r²SCAN+rVV10": 5.14, "HSE06-D3(BJ)": 4.94, "rev-vdW-DF2": 4.29, "RPBE": 1.9, "ωB97M-V": 5.15}]}, {"quantity": "the energy of the whole removal from this site, in eV", "methods_and_checks": ["A model of a step in thermal atomic layer etching. Materials and reagents are varied systematically, so this pair needn't be a known or workable etch. Each value is the energy of its equation's right side less the left, so a large positive one is a very unfavourable step. What isn't in square brackets is a gas. Each gas is the one written molecule, though some would condense or form dimers, as those of Al and Ga do strongly. Plane-wave PAW DFT, with no zero-point terms. Learned potentials proposed the structures, r²SCAN+rVV10 converged them, and any other method is a single point on those. RPBE has no dispersion term, so can put a state that dispersion binds, as it does a large adsorbed molecule, far too high. This sort missed our check against whether acetylacetone etches oxide powders continuously, a little or not at all, which tests only an order. Over 9 cases, the energy of an atom's whole removal from one flat face in r²SCAN+rVV10 put 7 of 20 like pairs (35%) in the measured order, where the mark was 75% and chance gives 50%. So these energies alone don't tell which oxides an acid etches. No other acid was tested. Split afterwards, 4 of 6 pairs of one valence were right, but only 3 of the other 14. The likely reason is that these energies lack the entropy of the gas that is used up, and so favour a metal that takes more ligands. With two or more ligands on the atom, one search alone can miss a far lower form. "], "members": [{"member": "amorphous SiO₂ with 1.4 free OH per nm²", "note": "[surface] + 4 CH₃OH → [vacancy, 4 H] + Si(OCH₃)₄. Around the vacancy, 1 proton lies under the surface, and no way there was calculated. So that state's energy isn't that of binding on top. Around the vacancy, 1 of the surface's own O has changed site. That state's energy includes this, on which the methods can differ much. By a learned potential, the surface without its Si atom and with 4 H in its place is metastable by about 1.1 eV. The reacting Si is in a strained three-membered ring, so it's probably more reactive than most of a silica surface. The whole face can rebuild to a lower form. Its own record lists a doubt.", "r²SCAN+rVV10": -2.98, "HSE06-D3(BJ)": -2.79, "rev-vdW-DF2": -2.68, "RPBE": -1.89, "ωB97M-V": -2.85}, {"member": "bare CaO(100)", "note": "[surface] + 2 CH₃OH → [vacancy, 2 H] + Ca(OCH₃)₂.", "r²SCAN+rVV10": 1.96, "HSE06-D3(BJ)": 2.22, "rev-vdW-DF2": 1.84, "RPBE": 1.43, "ωB97M-V": 2.08}, {"member": "bare Cu₂O(111)", "note": "[surface] + CH₃OH → [vacancy, 1 H] + Cu(OCH₃). Around the vacancy, 1 of the surface's own O has changed site. That state's energy includes this, on which the methods can differ much. In the surface without its Cu atom and with 1 H in its place, the gap has all but closed in r²SCAN+rVV10, and the methods can differ much over that. In r²SCAN+rVV10 the vacancy can heal by 0.2 eV. RPBE and rev-vdW-DF2 are less sure here. Its own record lists a doubt.", "r²SCAN+rVV10": 2.96, "HSE06-D3(BJ)": 3.75, "rev-vdW-DF2": 2.54, "RPBE": 1.98}, {"member": "bare MgO(100)", "note": "[surface] + 2 CH₃OH → [vacancy, 2 H] + Mg(OCH₃)₂.", "r²SCAN+rVV10": 2.83, "HSE06-D3(BJ)": 3.11, "rev-vdW-DF2": 2.66, "RPBE": 2.59, "ωB97M-V": 2.84}, {"member": "bare NiO(100)", "note": "[surface] + 2 CH₃OH → [vacancy, 2 H] + Ni(OCH₃)₂. HSE06-D3(BJ) is less sure here.", "r²SCAN+rVV10": 2.09, "HSE06-D3(BJ)": 2.29, "rev-vdW-DF2": 1.27, "RPBE": 1.19, "ωB97M-V": 2.42}, {"member": "bare amorphous Al₂O₃", "note": "[surface] + 3 CH₃OH → [vacancy, 3 H] + Al(OCH₃)₃. Around the vacancy, 1 of the surface's own O has changed site. That state's energy includes this, on which the methods can differ much. Its own record lists a doubt.", "r²SCAN+rVV10": -1.18, "HSE06-D3(BJ)": -0.99, "rev-vdW-DF2": -1.12, "RPBE": -0.75, "ωB97M-V": -1.09}, {"member": "bare amorphous HfO₂", "note": "[surface] + 4 CH₃OH → [vacancy, 4 H] + Hf(OCH₃)₄. Its own record lists a doubt.", "r²SCAN+rVV10": -2.07, "HSE06-D3(BJ)": -1.9, "rev-vdW-DF2": -1.96, "RPBE": -1.73, "ωB97M-V": -1.93}, {"member": "bare anatase TiO₂(101)", "note": "[surface] + 4 CH₃OH → [vacancy, 4 H] + Ti(OCH₃)₄. Around the vacancy, 1 proton lies under the surface, and no way there was calculated. So that state's energy isn't that of binding on top.", "r²SCAN+rVV10": -0.65, "HSE06-D3(BJ)": -0.25, "rev-vdW-DF2": -0.69, "RPBE": -0.32, "ωB97M-V": -0.53}, {"member": "bare bixbyite In₂O₃(111)", "note": "[surface] + 3 CH₃OH → [vacancy, 3 H] + In(OCH₃)₃.", "r²SCAN+rVV10": 1.63, "HSE06-D3(BJ)": 1.67, "rev-vdW-DF2": 1.43, "RPBE": 1.31, "ωB97M-V": 1.69}, {"member": "bare bixbyite Sc₂O₃(111)", "note": "[surface] + 3 CH₃OH → [vacancy, 3 H] + Sc(OCH₃)₃.", "r²SCAN+rVV10": 1.4, "HSE06-D3(BJ)": 1.57, "rev-vdW-DF2": 1.25, "RPBE": 0.98, "ωB97M-V": 1.5}, {"member": "bare bixbyite Y₂O₃(111)", "note": "[surface] + 3 CH₃OH → [vacancy, 3 H] + Y(OCH₃)₃.", "r²SCAN+rVV10": 1.5, "HSE06-D3(BJ)": 1.57, "rev-vdW-DF2": 1.36, "RPBE": 0.94, "ωB97M-V": 1.59}, {"member": "bare hexagonal La₂O₃(0001)", "note": "[surface] + 3 CH₃OH → [vacancy, 3 H] + La(OCH₃)₃.", "r²SCAN+rVV10": 0.82, "HSE06-D3(BJ)": 0.94, "rev-vdW-DF2": 0.68, "RPBE": 0.03, "ωB97M-V": 0.92}, {"member": "bare monoclinic HfO₂(-111)", "note": "[surface] + 4 CH₃OH → [vacancy, 4 H] + Hf(OCH₃)₄.", "r²SCAN+rVV10": -0.6, "HSE06-D3(BJ)": -0.4, "rev-vdW-DF2": -0.66, "RPBE": -0.64, "ωB97M-V": -0.44}, {"member": "bare monoclinic ZrO₂(-111)", "note": "[surface] + 4 CH₃OH → [vacancy, 4 H] + Zr(OCH₃)₄.", "r²SCAN+rVV10": -0.54, "HSE06-D3(BJ)": -0.31, "rev-vdW-DF2": -0.61, "RPBE": -0.65, "ωB97M-V": -0.44}, {"member": "bare rutile SnO₂(110)", "note": "[surface] + 4 CH₃OH → [vacancy, 4 H] + Sn(OCH₃)₄. Its own record lists a doubt.", "r²SCAN+rVV10": -0.37, "HSE06-D3(BJ)": -0.11, "rev-vdW-DF2": -0.33, "RPBE": -0.13, "ωB97M-V": -0.36}, {"member": "bare rutile TiO₂(110)", "note": "[surface] + 4 CH₃OH → [vacancy, 4 H] + Ti(OCH₃)₄. Its own record lists a doubt.", "r²SCAN+rVV10": -0.98, "HSE06-D3(BJ)": -0.62, "rev-vdW-DF2": -0.92, "RPBE": -0.52, "ωB97M-V": -0.91}, {"member": "bare wurtzite ZnO(10-10)", "note": "[surface] + 2 CH₃OH → [vacancy, 2 H] + Zn(OCH₃)₂.", "r²SCAN+rVV10": 0.98, "HSE06-D3(BJ)": 1.06, "rev-vdW-DF2": 0.7, "RPBE": 0.44, "ωB97M-V": 0.95}, {"member": "bare α-Al₂O₃(0001)", "note": "[surface] + 3 CH₃OH → [vacancy, 3 H] + Al(OCH₃)₃.", "r²SCAN+rVV10": -0.46, "HSE06-D3(BJ)": -0.18, "rev-vdW-DF2": -0.42, "RPBE": -0.19, "ωB97M-V": -0.37}, {"member": "bare α-Fe₂O₃(01-12)", "note": "[surface] + 3 CH₃OH → [vacancy, 3 H] + Fe(OCH₃)₃. HSE06-D3(BJ) is less sure here. Its own record lists a doubt.", "r²SCAN+rVV10": 0.44, "HSE06-D3(BJ)": 0.3, "rev-vdW-DF2": 0.57, "RPBE": 0.48, "ωB97M-V": 0.38}, {"member": "bare β-Ga₂O₃(010)", "note": "[surface] + 3 CH₃OH → [vacancy, 3 H] + Ga(OCH₃)₃. Around the vacancy, 1 of the surface's own O has changed site. That state's energy includes this, on which the methods can differ much. The whole face can rebuild to a lower form.", "r²SCAN+rVV10": -1.96, "HSE06-D3(BJ)": -1.86, "rev-vdW-DF2": -1.88, "RPBE": -1.89, "ωB97M-V": -1.9}], "agreement": {"margin": 0.03, "all methods but RPBE": {"on_each_member's_sign": {"agree": 20, "disagree": 0}, "on_each_pair's_order": {"agree": 178, "disagree": 6, "too_close_to_tell": 6}}, "all methods": {"on_each_member's_sign": {"agree": 19, "disagree": 0, "too_close_to_tell": 1}, "on_each_pair's_order": {"agree": 173, "disagree": 12, "too_close_to_tell": 5}}, "HSE06-D3(BJ) against r²SCAN+rVV10": {"on_each_member's_sign": {"agree": 20, "disagree": 0}, "on_each_pair's_order": {"agree": 187, "disagree": 2, "too_close_to_tell": 1}, "mean_difference": 0.212, "mean_absolute_difference_as_percent_of_the_mean_size": 16.0, "mean_absolute_difference_in_changes_between_members_as_percent_of_their_mean_size": 9.4}, "rev-vdW-DF2 against r²SCAN+rVV10": {"on_each_member's_sign": {"agree": 20, "disagree": 0}, "on_each_pair's_order": {"agree": 183, "disagree": 4, "too_close_to_tell": 3}, "mean_difference": -0.0895, "mean_absolute_difference_as_percent_of_the_mean_size": 12.1, "mean_absolute_difference_in_changes_between_members_as_percent_of_their_mean_size": 12.6}, "ωB97M-V against r²SCAN+rVV10": {"on_each_member's_sign": {"agree": 19, "disagree": 0}, "on_each_pair's_order": {"agree": 167, "disagree": 0, "too_close_to_tell": 4}, "mean_difference": 0.0889, "mean_absolute_difference_as_percent_of_the_mean_size": 7.4, "mean_absolute_difference_in_changes_between_members_as_percent_of_their_mean_size": 4.6}, "RPBE against r²SCAN+rVV10": {"on_each_member's_sign": {"agree": 19, "disagree": 0, "too_close_to_tell": 1}, "on_each_pair's_order": {"agree": 177, "disagree": 11, "too_close_to_tell": 2}, "mean_difference": -0.108, "mean_absolute_difference_as_percent_of_the_mean_size": 30.6, "mean_absolute_difference_in_changes_between_members_as_percent_of_their_mean_size": 31.4}}}, {"quantity": "the energy of the whole removal from the bulk crystal, in eV", "methods_and_checks": ["A model of a step in thermal atomic layer etching. Materials and reagents are varied systematically, so this pair needn't be a known or workable etch. Each value is the energy of its equation's right side less the left, so a large positive one is a very unfavourable step. What isn't in square brackets is a gas. Each gas is the one written molecule, though some would condense or form dimers, as those of Al and Ga do strongly. Plane-wave PAW DFT, with no zero-point terms. Learned potentials proposed the structures, r²SCAN+rVV10 converged them, and any other method is a single point on those. RPBE has no dispersion term, so can put a state that dispersion binds, as it does a large adsorbed molecule, far too high. This sort missed our check against whether acetylacetone etches oxide powders continuously, a little or not at all, which tests only an order. Over 9 cases, the energy of an atom's whole removal from one flat face in r²SCAN+rVV10 put 7 of 20 like pairs (35%) in the measured order, where the mark was 75% and chance gives 50%. So these energies alone don't tell which oxides an acid etches. No other acid was tested. Split afterwards, 4 of 6 pairs of one valence were right, but only 3 of the other 14. The likely reason is that these energies lack the entropy of the gas that is used up, and so favour a metal that takes more ligands. With two or more ligands on the atom, one search alone can miss a far lower form. "], "members": [{"member": "bare CaO(100)", "note": "[Ca's share of the crystal] + 2 CH₃OH → Ca(OCH₃)₂ + H₂O. It doesn't depend on the face.", "r²SCAN+rVV10": 2.77, "HSE06-D3(BJ)": 2.94, "rev-vdW-DF2": 2.52, "RPBE": 1.81, "ωB97M-V": 2.8}, {"member": "bare Cu₂O(111)", "note": "[Cu's share of the crystal] + CH₃OH → Cu(OCH₃) + 0.5 H₂O. It doesn't depend on the face. Its own record lists a doubt.", "r²SCAN+rVV10": 3.24, "HSE06-D3(BJ)": 3.05, "rev-vdW-DF2": 2.74, "RPBE": 2.14}, {"member": "bare MgO(100)", "note": "[Mg's share of the crystal] + 2 CH₃OH → Mg(OCH₃)₂ + H₂O. It doesn't depend on the face.", "r²SCAN+rVV10": 3.28, "HSE06-D3(BJ)": 3.47, "rev-vdW-DF2": 2.92, "RPBE": 2.37, "ωB97M-V": 3.22}, {"member": "bare NiO(100)", "note": "[Ni's share of the crystal] + 2 CH₃OH → Ni(OCH₃)₂ + H₂O. It doesn't depend on the face.", "r²SCAN+rVV10": 2.51, "HSE06-D3(BJ)": 2.49, "rev-vdW-DF2": 1.6, "RPBE": 0.89, "ωB97M-V": 2.67}, {"member": "bare anatase TiO₂(101)", "note": "[Ti's share of the crystal] + 4 CH₃OH → Ti(OCH₃)₄ + 2 H₂O. It doesn't depend on the face.", "r²SCAN+rVV10": 0.91, "HSE06-D3(BJ)": 1.11, "rev-vdW-DF2": 0.61, "RPBE": 0.05, "ωB97M-V": 0.98}, {"member": "bare bixbyite In₂O₃(111)", "note": "[In's share of the crystal] + 3 CH₃OH → In(OCH₃)₃ + 1.5 H₂O. It doesn't depend on the face.", "r²SCAN+rVV10": 2.87, "HSE06-D3(BJ)": 2.81, "rev-vdW-DF2": 2.35, "RPBE": 1.62, "ωB97M-V": 2.87}, {"member": "bare bixbyite Sc₂O₃(111)", "note": "[Sc's share of the crystal] + 3 CH₃OH → Sc(OCH₃)₃ + 1.5 H₂O. It doesn't depend on the face.", "r²SCAN+rVV10": 2.77, "HSE06-D3(BJ)": 2.9, "rev-vdW-DF2": 2.41, "RPBE": 1.65, "ωB97M-V": 2.84}, {"member": "bare bixbyite Y₂O₃(111)", "note": "[Y's share of the crystal] + 3 CH₃OH → Y(OCH₃)₃ + 1.5 H₂O. It doesn't depend on the face.", "r²SCAN+rVV10": 2.91, "HSE06-D3(BJ)": 2.97, "rev-vdW-DF2": 2.6, "RPBE": 1.82, "ωB97M-V": 2.96}, {"member": "bare hexagonal La₂O₃(0001)", "note": "[La's share of the crystal] + 3 CH₃OH → La(OCH₃)₃ + 1.5 H₂O. It doesn't depend on the face.", "r²SCAN+rVV10": 2.35, "HSE06-D3(BJ)": 2.51, "rev-vdW-DF2": 2.06, "RPBE": 1.13, "ωB97M-V": 2.49}, {"member": "bare monoclinic HfO₂(-111)", "note": "[Hf's share of the crystal] + 4 CH₃OH → Hf(OCH₃)₄ + 2 H₂O. It doesn't depend on the face.", "r²SCAN+rVV10": 1.9, "HSE06-D3(BJ)": 1.96, "rev-vdW-DF2": 1.51, "RPBE": 0.69, "ωB97M-V": 2.01}, {"member": "bare monoclinic ZrO₂(-111)", "note": "[Zr's share of the crystal] + 4 CH₃OH → Zr(OCH₃)₄ + 2 H₂O. It doesn't depend on the face.", "r²SCAN+rVV10": 1.79, "HSE06-D3(BJ)": 1.9, "rev-vdW-DF2": 1.43, "RPBE": 0.57, "ωB97M-V": 1.88}, {"member": "bare rutile SnO₂(110)", "note": "[Sn's share of the crystal] + 4 CH₃OH → Sn(OCH₃)₄ + 2 H₂O. It doesn't depend on the face. Its own record lists a doubt.", "r²SCAN+rVV10": 2.14, "HSE06-D3(BJ)": 2.16, "rev-vdW-DF2": 1.7, "RPBE": 1.04, "ωB97M-V": 2.17}, {"member": "bare rutile TiO₂(110)", "note": "[Ti's share of the crystal] + 4 CH₃OH → Ti(OCH₃)₄ + 2 H₂O. It doesn't depend on the face. Its own record lists a doubt.", "r²SCAN+rVV10": 0.9, "HSE06-D3(BJ)": 1.09, "rev-vdW-DF2": 0.58, "RPBE": -0.09, "ωB97M-V": 1.0}, {"member": "bare wurtzite ZnO(10-10)", "note": "[Zn's share of the crystal] + 2 CH₃OH → Zn(OCH₃)₂ + H₂O. It doesn't depend on the face.", "r²SCAN+rVV10": 2.22, "HSE06-D3(BJ)": 2.21, "rev-vdW-DF2": 1.8, "RPBE": 1.2, "ωB97M-V": 2.21}, {"member": "bare α-Al₂O₃(0001)", "note": "[Al's share of the crystal] + 3 CH₃OH → Al(OCH₃)₃ + 1.5 H₂O. It doesn't depend on the face.", "r²SCAN+rVV10": 2.46, "HSE06-D3(BJ)": 2.59, "rev-vdW-DF2": 2.15, "RPBE": 1.51, "ωB97M-V": 2.47}, {"member": "bare α-Fe₂O₃(01-12)", "note": "[Fe's share of the crystal] + 3 CH₃OH → Fe(OCH₃)₃ + 1.5 H₂O. It doesn't depend on the face. Its own record lists a doubt.", "r²SCAN+rVV10": 2.13, "HSE06-D3(BJ)": 1.96, "rev-vdW-DF2": 1.75, "RPBE": 0.99, "ωB97M-V": 2.25}, {"member": "bare β-Ga₂O₃(010)", "note": "[Ga's share of the crystal] + 3 CH₃OH → Ga(OCH₃)₃ + 1.5 H₂O. It doesn't depend on the face.", "r²SCAN+rVV10": 2.02, "HSE06-D3(BJ)": 2.01, "rev-vdW-DF2": 1.65, "RPBE": 1.03, "ωB97M-V": 2.03}], "agreement": {"margin": 0.03, "all methods but RPBE": {"on_each_member's_sign": {"agree": 17, "disagree": 0}, "on_each_pair's_order": {"agree": 119, "disagree": 12, "too_close_to_tell": 5}}, "all methods": {"on_each_member's_sign": {"agree": 16, "disagree": 1}, "on_each_pair's_order": {"agree": 117, "disagree": 13, "too_close_to_tell": 6}}, "HSE06-D3(BJ) against r²SCAN+rVV10": {"on_each_member's_sign": {"agree": 17, "disagree": 0}, "on_each_pair's_order": {"agree": 126, "disagree": 4, "too_close_to_tell": 6}, "mean_difference": 0.0565, "mean_absolute_difference_as_percent_of_the_mean_size": 4.8, "mean_absolute_difference_in_changes_between_members_as_percent_of_their_mean_size": 17.9}, "rev-vdW-DF2 against r²SCAN+rVV10": {"on_each_member's_sign": {"agree": 17, "disagree": 0}, "on_each_pair's_order": {"agree": 125, "disagree": 8, "too_close_to_tell": 3}, "mean_difference": -0.399, "mean_absolute_difference_as_percent_of_the_mean_size": 17.3, "mean_absolute_difference_in_changes_between_members_as_percent_of_their_mean_size": 17.9}, "ωB97M-V against r²SCAN+rVV10": {"on_each_member's_sign": {"agree": 16, "disagree": 0}, "on_each_pair's_order": {"agree": 113, "disagree": 1, "too_close_to_tell": 6}, "mean_difference": 0.0575, "mean_absolute_difference_as_percent_of_the_mean_size": 3.0, "mean_absolute_difference_in_changes_between_members_as_percent_of_their_mean_size": 9.5}, "RPBE against r²SCAN+rVV10": {"on_each_member's_sign": {"agree": 16, "disagree": 1}, "on_each_pair's_order": {"agree": 121, "disagree": 9, "too_close_to_tell": 6}, "mean_difference": -1.1, "mean_absolute_difference_as_percent_of_the_mean_size": 47.9, "mean_absolute_difference_in_changes_between_members_as_percent_of_their_mean_size": 24.5}}}]}